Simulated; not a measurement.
{"formula": "K2TeI6", "space_group": "P2_1/c", "property": "point defect", "of": {"defect": "K vacancy"}, "method": {"name": "HSE06 supercell at one k-point, with the atoms held where r²SCAN+rVV10 left them after a search in PBEsol, and corrected for its size", "program": "VASP 6.6.1, with our DFT code for the band gap and the permittivities, and pydefect 0.10.1 for the correction", "known_error": "This sort of defect wasn't checked systematically, but donors' levels deeper than 0.1 eV were 0.3 eV from measured ones on average, and anion vacancies' 0.5 eV; it binds localised holes less deeply than our study in r²SCAN, by up to 2 eV in the widest gaps."}, "notes": ["Charges from +1 to −1 were calculated, in a supercell of 54 atoms whose images lie 11.4 Å apart. There, at one mean-value k-point, away from Γ, VASP relaxed eight defect structures with PBEsol, and then, with r²SCAN+rVV10, the best at each charge that the defect held. A relaxation stops, often at its first step in the second functional, once it is predicted to gain under 4 meV more in the first or 8 meV in the second, and that gain is counted. One that runs out of steps may have up to 50 meV left. The size correction (after Kumagai and Oba) uses a static permittivity of 8.2 to 8.8 by axis.", "Only the nearest neighbours are listed, so longer bonds may be left out.", "The remaining notes are on the crystal's structure and ground state.", "The gap of a halide in r²SCAN+rVV10 is typically 25 to 35% too narrow, by our tests.", "With spin–orbit coupling a gap in r²SCAN+rVV10 is usually too narrow, so it needn't be nearer the real one than the gap without."], "caution": "Some of these results are doubtful; see the notes after them.", "structure": {"cell": {"a": 7.889, "b": 8.269, "c": 13.759, "beta": 124.45}, "sites": [["K", "4e", 0.2818, 0.0854, 0.7532], ["Te", "2a", 0, 0, 0], ["I", "4e", 0.1636, 0.0047, 0.2533], ["I", "4e", 0.2307, 0.6976, 0.0382], ["I", "4e", 0.3529, 0.1968, 0.0466]], "relaxed_in": "r²SCAN+rVV10", "starting_structure": "a calculated one from the Materials Project"}, "values": {"host_band_gap_eV": 2.17, "stable_charges": null, "transition_levels": [{"charges": "+1/-1", "above_valence_band_eV": null, "below_conduction_band_eV": null}]}, "ground_state": {"method": "r²SCAN+rVV10", "program": "our DFT code", "energy_above_hull_meV_per_atom": 0, "magnetic_order": "none"}, "notes_on_the_results": {"notes": ["VASP then ran HSE06 on four of the defect's structures and on the perfect cell, with the atoms held. Those are the states that were stable in r²SCAN or might become so, and the hybrid hasn't tested any other charge. The valence-band top is the perfect cell's highest level, moved by r²SCAN's step from its k-point to the true top, and the gap of 2.2 eV is HSE06's by our DFT code. These values leave out spin–orbit coupling, which narrows the ground state's gap by 0.24 eV.", "As the Fermi level rises through the gap, the defect's charge seems to go from +1 to −1. (+1/−1) isn't settled: at a charge of 0, the study in r²SCAN, with self-interaction taken out, traps its hole, and the hybrid binds it less than that study does, and by under 0.6 eV if at all, on a structure from that study. Whatever that state's energy, the charges +1 and −1 cross 0.39 eV above the valence-band top and 1.78 eV below the conduction-band bottom, so the acceptor level is at least that deep. The charge of +1 may not be stable at all, since the state at a charge of 0 may lie lower.", "Counting from the valence-band top, the study from r²SCAN+rVV10's energies, in the same gap, has (0/−1) at 0.47 eV. That study's energy at a charge of 0 isn't plain r²SCAN's, whose self-interaction tends to spread a carrier. The trapped hole's energy is taken from its orbital, as calculated in the same structure without that carrier.", "At a charge of −1, its 8 nearest I (at first 3.52 to 3.86 Å away) move by under 0.05 Å on average. At a charge of +1, one I atom nearby moves 2.2 Å towards the site, and then has 1 I at 2.93 Å, 1 Te at 3.33 Å and 1 K at 3.48 Å, and 3 atoms have between them formed 2 I–I bonds of 2.93 to 2.97 Å.", "With self-interaction taken out, the study in r²SCAN traps a hole 0.47 eV from the valence-band top, at a charge of 0. Methods can differ by half an eV or more on such a carrier, even on one structure.", "These further numbers aren't settled. A state at a charge of 0 isn't counted, since a carrier is bound less than in r²SCAN with its self-interaction taken out. If it is counted, then by HSE06's own states, at +1, 0 and −1, the metastable (0/−1) lies 0.12 eV above the valence-band top. At a charge of 0 another structure lies 0.09 eV lower, but there a carrier has a wide orbital, which in so small a cell gains too much by exchange with itself.", "No starting structure put a second hole into the first one's distortion, so a state with two may lie lower than any here, which would deepen its level or add one.", "The remaining notes are on the crystal's structure and ground state.", "Only estimates put some other structures of this formula higher, so one may still be lower. They rest partly on a stored DFT result in our DFT code's r²SCAN, shifted by a fit to the scale of our DFT code's r²SCAN+rVV10, and partly on a structure that a learned potential relaxed, and DFT didn't.", "The ground state's band edges weren't searched for again with spin–orbit coupling, so its gap with that may be too wide."]}, "run_times": {"this_property": ["Our DFT code, r²SCAN single point (18 atoms, 18 k-points): 20 s on 4 vCPUs (AMD EPYC).", "Our DFT code, r²SCAN single point (18 atoms, 60 k-points): 16 s on 16 vCPUs (AMD EPYC).", "Our DFT code, r²SCAN single point with band energies, 6 runs (18 atoms): from 9 s (36 k-points, bands at 4 k-points) to 25 s (18 k-points, bands at 56 k-points) on 16 vCPUs (AMD EPYC), summing to 86 s.", "Our DFT code, HSE06 single point with band energies (18 atoms, 18 k-points, bands at 4 k-points): 3.4 min on 32 vCPUs (AMD EPYC).", "Our DFT code, r²SCAN DFPT Γ-point phonons, permittivity and Born charges with their ground state (18 atoms, 24 k-points, further k-points of its own for the field's response): 3.5 min on 16 vCPUs (Intel Xeon).", "pydefect, finite-size charge corrections, 20 runs: 2 to 4 s each on 4 vCPUs, summing to 60 s.", "Its runs, timed or not, include those on the perfect crystal, and the semilocal search for the defect's structures."]}}